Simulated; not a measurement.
{"formula": "AgAlGeSe4", "space_group": "I-4", "property": "shifts of the vibrations at Γ with pressure", "method": {"name": "harmonic modes at Γ, from force constants by displacements in r²SCAN+rVV10, in cells with 2% less and more volume, with the shape and atoms relaxed", "program": "The DFT code, with our own scripts for the modes and their slopes", "known_error": "In our tests on 14 insulators without moments, half of 62 measured slopes, all under 10 cm⁻¹ per GPa, were met within 0.4, and nine in ten within 1.1."}, "notes": ["A Grüneisen parameter is −d ln ν/d ln V, and a slope is that times the frequency over the bulk modulus, both at zero pressure and 0 K.", "In our tests, two codes' Grüneisen parameters differed by up to 0.15 for lines above 170 cm⁻¹, and mostly by up to 0.4 for those from 90 to 150, and none under 90 was compared. For a line near 90 cm⁻¹ that pressure softens fast, they were −5.9 and −4.4.", "Polar modes are taken at their transverse frequencies.", "The remaining notes are on the crystal's structure and ground state.", "r²SCAN+rVV10 puts Cu's and Ag's filled d levels too high, so such a compound's gap is typically 0.6 to 1.1 eV too narrow, and can close."], "values": {"highest_mode_slope_cm-1_per_GPa": 5.1, "highest_mode_gruneisen_parameter": 0.55, "least_gruneisen_parameter_of_modes_from_50_cm-1": 0.1, "modes": [{"frequency_cm-1": 50, "symmetry": "E", "allowed_in": "Raman and infrared", "gruneisen_parameter": 0.6, "slope_cm-1_per_GPa": 0.7, "kinetic_energy_and_motion": "Se 50%, Ag 45%"}, {"frequency_cm-1": 67, "symmetry": "B", "allowed_in": "Raman and infrared", "gruneisen_parameter": 1.4, "slope_cm-1_per_GPa": 2.3, "kinetic_energy_and_motion": "Ag 61%, Se 21%, Ge 16%"}, {"frequency_cm-1": 114, "symmetry": "E", "allowed_in": "Raman and infrared", "gruneisen_parameter": 0.1, "slope_cm-1_per_GPa": 0.4, "kinetic_energy_and_motion": "Se 63%, Ge 26%"}, {"frequency_cm-1": 134, "symmetry": "B", "allowed_in": "Raman and infrared", "gruneisen_parameter": 0.5, "slope_cm-1_per_GPa": 1.7, "kinetic_energy_and_motion": "Se 83%"}, {"frequency_cm-1": 135, "symmetry": "A", "allowed_in": "Raman", "gruneisen_parameter": 1.4, "slope_cm-1_per_GPa": 4.9, "kinetic_energy_and_motion": "Se 100%"}, {"frequency_cm-1": 151, "symmetry": "E", "allowed_in": "Raman and infrared", "gruneisen_parameter": 1.6, "slope_cm-1_per_GPa": 6.3, "kinetic_energy_and_motion": "Se 67%, Ag 29%"}, {"frequency_cm-1": 167, "symmetry": "B", "allowed_in": "Raman and infrared", "gruneisen_parameter": 1.1, "slope_cm-1_per_GPa": 4.5, "kinetic_energy_and_motion": "Se 74%"}, {"frequency_cm-1": 178, "symmetry": "A", "allowed_in": "Raman", "gruneisen_parameter": 0.94, "slope_cm-1_per_GPa": 4.3, "kinetic_energy_and_motion": "Se 100%"}, {"frequency_cm-1": 211, "symmetry": "A", "allowed_in": "Raman", "gruneisen_parameter": 0.55, "slope_cm-1_per_GPa": 3.0, "kinetic_energy_and_motion": "Se 100%"}, {"frequency_cm-1": 266, "symmetry": "E", "allowed_in": "Raman and infrared", "gruneisen_parameter": 0.7, "slope_cm-1_per_GPa": 4.7, "kinetic_energy_and_motion": "Ge 56%, Se 44%; stretches Ge–Se"}, {"frequency_cm-1": 276, "symmetry": "B", "allowed_in": "Raman and infrared", "gruneisen_parameter": 0.83, "slope_cm-1_per_GPa": 5.8, "kinetic_energy_and_motion": "Se 46%, Ge 43%; stretches Ge–Se"}, {"frequency_cm-1": 304, "symmetry": "B", "allowed_in": "Raman and infrared", "gruneisen_parameter": 0.31, "slope_cm-1_per_GPa": 2.4, "kinetic_energy_and_motion": "Al 69%, Ge 15%, Se 15%; stretches Al–Se"}, {"frequency_cm-1": 365, "symmetry": "E", "allowed_in": "Raman and infrared", "gruneisen_parameter": 0.55, "slope_cm-1_per_GPa": 5.1, "kinetic_energy_and_motion": "Al 82%, Se 16%; stretches Al–Se"}], "bulk_modulus_GPa": 39, "percent_change_of_axes_for_1_percent_of_volume": {"a": 0.4, "c": 0.2}}, "structure": {"cell": {"a": 5.79, "c": 10.365}, "sites": [["Ag", "2a", 0, 0, 0], ["Al", "2c", 0, 0.5, 0.25], ["Ge", "2b", 0, 0, 0.5], ["Se", "8g", 0.223, 0.2377, 0.6389]], "relaxed_in": "r²SCAN+rVV10", "starting_structure": "a calculated one, made by putting other elements into a structure from the Materials Project or the Crystallography Open Database and relaxing it with the learned potential PET-OMat"}, "ground_state": {"method": "r²SCAN+rVV10", "program": "dft", "energy_above_hull_meV_per_atom": 0, "magnetic_order": "none"}, "notes_on_the_results": {"notes": ["A separate calculation of its harmonic spectrum, by frozen waves, found no imaginary mode at its own wavevectors."]}, "run_times": {"this_property": ["r²SCAN+rVV10 relaxation in a fixed cell, 7 runs (7 atoms, 245 k-points): from 7 s (1 step) to 16 s (3 steps) on 16 vCPUs (AMD EPYC), summing to 85 s.", "r²SCAN+rVV10 finite-difference Γ-point phonons with their ground state, 3 runs (7 atoms, 5×5×5 k-mesh): 82 to 89 s each on 16 vCPUs (Intel Xeon), summing to 4.2 min.", "Together these used 90 vCPU-minutes."]}}